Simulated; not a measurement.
{"formula": "Hf2ZrPt4Sb4", "space_group": "I-42m", "property": "point defect", "of": {"defect": "Sn on Sb's site", "site": ["Sb", "4e", 0, 0, 0.2662]}, "method": {"name": "r²SCAN supercell at one k-point, searched from several starting structures in PBEsol, corrected for its size, and set against HSE06's band edges", "program": "VASP 6.6.1, with our DFT code for the band edges and the permittivity, and pydefect 0.10.1 for the correction", "known_error": "Twenty-four acceptors' levels were 0.26 eV from measured ones on average, and mostly too deep; formation energies were 0.5 eV off for Schottky and Frenkel pairs, nearly all in halides, and a like calculation of neutral oxygen vacancies was 0.8 eV off."}, "notes": ["Charges from +1 to −1 were calculated, in a supercell of 55 atoms whose images lie 11.8 Å apart. There, at one mean-value k-point, away from Γ, VASP relaxed nine defect structures with PBEsol, and then, with r²SCAN, the best at each charge that the defect held. A relaxation stops, often at its first step in the second functional, once it is predicted to gain under 4 meV more in the first or 8 meV in the second, and that gain is counted. One that runs out of steps may have up to 50 meV left. The size correction (after Kumagai and Oba) uses a static permittivity of 17.8 to 18.4 by axis. Of two sites it is on the one that is lowest at a charge of −1, by 0.20 eV in PBEsol. Its other charges were started only there, and on another site its levels may differ.", "This method can miss carriers that trap themselves on low-spin Co in its oxides, so it may miss one on Pt here, and a shallow level may in truth be deep.", "Only the nearest neighbours are listed, so longer bonds may be left out.", "The remaining notes are on the crystal's structure and ground state.", "The gap in r²SCAN is typically 20 to 30% too narrow, by our tests.", "With spin–orbit coupling a gap in r²SCAN is usually too narrow, so it needn't be nearer the real one than the gap without."], "caution": "Some of these results are doubtful; see the notes after them.", "values": {"host_band_gap_eV": 1.47, "stable_charges": [0, -1], "transition_levels": [{"charges": "0/-1", "above_valence_band_eV": 0.02, "below_conduction_band_eV": 1.45, "kind": "shallow acceptor"}], "formation_energy_with_fermi_level_at_valence_band_top_eV": {"0": 0.9, "-1": 0.92}, "formation_energy_with_fermi_level_in_mid_gap_eV": 0.18, "growth_for_these_energies": {"favours_the_defect": "most", "chemical_potentials_from_elements_at_0_K_eV": {"Sn": -0.48, "Sb": -0.34}, "in_equilibrium_with": ["solid Hf₃Pt₄Sb₄ from OQMD", "solid HfPt₃ from the Materials Project", "solid PtSb₂ from the Materials Project", "solid HfPtSn from OQMD"]}}, "structure": {"cell": {"a": 6.371, "c": 12.482}, "sites": [["Hf", "4d", 0, 0.5, 0.25], ["Zr", "2a", 0, 0, 0], ["Pt", "8i", 0.2358, 0.2358, 0.1321], ["Sb", "4c", 0, 0.5, 0], ["Sb", "4e", 0, 0, 0.2662]], "relaxed_in": "r²SCAN", "starting_structure": "a calculated one from the Open Quantum Materials Database"}, "ground_state": {"method": "r²SCAN", "program": "our DFT code", "energy_above_hull_meV_per_atom": 0, "magnetic_order": "none"}, "notes_on_the_results": {"notes": ["Aligned by the mean electrostatic potential, HSE06's valence-band top lies 0.17 eV below r²SCAN's, and its conduction-band bottom 0.03 eV above r²SCAN's, whose gap is 1.27 eV with the supercell's settings. These values leave out spin–orbit coupling, which narrows the ground state's gap by 0.15 eV. Unless it is said below, a deep level stays put while those edges move, so its depth changes by that edge's shift.", "The level (0/−1) is shallow: no deeper state of its hole was found by a search that began in PBEsol, and a hydrogen-like model with a calculated band mass of 0.49 free-electron masses binds it by roughly 0.02 eV.", "At a charge of −1, it has 4 Pt at 2.70 to 2.74 Å and 4 Hf at 3.17 Å, where Sb had 4 Pt at 2.70 Å and 4 Hf at 3.19 Å.", "With the Fermi level at the valence-band top, the formation energy is 1.18 eV at a charge of +1. By these runs that charge is never stable, and in a larger cell the defect may not keep it.", "With the Fermi level less than 0.55 eV below the conduction-band bottom its energy is below zero, so it would form until it had pushed the Fermi level back."]}, "run_times": {"this_property": ["Our DFT code, r²SCAN single point (11 atoms, 36 k-points): 18 s on 4 vCPUs (Intel Xeon).", "Our DFT code, HSE06 single point with band energies (11 atoms, 75 k-points, bands at 5 k-points): 4.5 min on 16 vCPUs (Intel Xeon).", "Our DFT code, r²SCAN single point with band energies (11 atoms, 75 k-points, bands at 4 k-points): 11 s on 4 vCPUs (Intel Xeon).", "Our DFT code, r²SCAN DFPT Γ-point phonons, permittivity and Born charges with their ground state (11 atoms, 75 k-points, further k-points of its own for the field's response): 86 s on 16 vCPUs (AMD EPYC).", "pydefect, finite-size charge corrections, 9 runs: 1 to 2 s each on 4 vCPUs (AMD EPYC), summing to 17 s.", "Its runs, timed or not, include those on the perfect crystal, and any on an element, but not those behind its hull of competing phases."]}}